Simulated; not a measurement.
{"material": "amorphous Ta₀.₆Si₀.₄O₂.₃ on In₂AsP", "family": "amorphous insulators on silicon, germanium and other cubic channels", "design": {"channel": "In2AsP", "host": "Ta", "guest": "Si", "share": 0.4, "nitrogen": 0}, "what": "one periodic stack of amorphous Ta₀.₆Si₀.₄O₂.₃ and In₂AsP(001), with two interfaces", "formula": "In48Ta28As20O120P20Si19", "method": "A stack is periodic, with two abrupt interfaces on In₂AsP(001), and has no native oxide, interlayer, hydrogen or fixed charge. Both of the channel's faces end in In. The insulator has just enough extra anions to take the electrons of the faces' cut bonds. The channel is an unstrained, ordered cell of eight atoms, and not a random alloy. The insulator was melted and quenched between the faces by the learned potential PET-MAD, with every mass set to 25 u, under restraints that keep the channel whole, its back bonds free of anions, the anions apart and the film unpolarised. Then r²SCAN relaxed it for up to about eight steps at one k-point, with the channel's inner planes held, and lined up the two sides by the potentials at their atoms. The insulator's edges are medians over 6 cells of the glass alone, which PET-MAD quenched and r²SCAN relaxed. They are from PBE0 with 1/ε∞ of exact exchange, in one snapshot of PET-MAD's zero-point and 300 K vibrations. The channel's edges are HSE06's at r²SCAN's lattice, with the valence edge raised as spin–orbit coupling raises r²SCAN's. The code is our DFT code, but for the channel's lattice and spin–orbit shift and the glass's ε∞, which are VASP's.", "check_against_measurements": {"summary": "This method failed its check, against internal photoemission from one group on 12 channels and photoemission from seven groups on silicon. Between channels, a change in the insulator's conduction edge over the channel's valence edge was 0.68 eV off (root mean square), where 0.5 was allowed and predicting no change gives 0.70. A change of insulator was 0.69 eV off for electrons, against 0.64, and 0.87 for holes, against 0.92. Without silica, both were about twice as far off as predicting no change. Against internal photoemission, the conduction edges of insulators other than silica lay 0.5 eV too low on silicon, on average, and 0.5 eV too high on germanium. Barriers for holes were 0.7 eV too high on average, and Al₂O₃'s and HfO₂'s on silicon 0.9 to 2.3 eV too high. Nine of the alloy channels weren't compared, SiGe among them. The channel's gap, which the barrier for electrons subtracts, is unchecked, as are the density, the permittivity and the bonds.", "properties": {}}, "caveats": ["The potential feels no long-range field, and it sets where the ions near the interface end up, and so the interface's dipole. Melting eight pairs again in r²SCAN moved their mean barriers by up to 0.7 eV, and the standard errors leave that out.", "A stack has a gap if r²SCAN gives it over 0.3 eV at its one k-point. The others are averaged in, and the mean is unsound if they are the majority.", "By our own rule, a cell is partly crystallised if its cations' strongest Bragg peak is over half a perfect crystal's. Glassy ones have 0.15 to 0.4 of it, and some lie between.", "The hybrid's gaps of these glasses can miss those of real films by about 2 eV either way. Silica's is 9.9 eV against a measured 8.9 (Afanas'ev and Stesmans, 2000)."], "this_stack": {"electron_barrier_ev": 2.314, "hole_barrier_ev": 3.32, "r2scan_gap_at_one_k_point_ev": 1.474}, "mean_of_all_stacks": {"electron_barrier_ev": 2.544, "hole_barrier_ev": 3.091, "percent_with_a_gap": 100.0}, "partly_crystallised": false, "strongest_bragg_peak_of_the_cations": 0.162, "mean_atom_of_the_channel_faces": {"bonds_to_insulator_anions": 2.438, "bonds_to_insulator_cations": 0.125, "bonds_along_the_face": 0.0, "share_with_under_four_bonds": 0.062}, "largest_force_left_ev_angstrom": 0.939, "quench_ps": 13.8, "structure_from_learned_potential": {"lattice_angstrom": [[12.012, 0.0, 0.0], [0.0, 12.012, 0.0], [0.0, 0.0, 34.675]], "sites_fractional": [["In", 0.0128, 0.0126, 0.4524], ["In", 0.265, 0.2849, 0.4189], ["In", 0.0173, 0.5497, 0.4443], ["In", 0.2571, 0.7524, 0.4283], ["In", 0.5006, 0.0352, 0.4356], ["In", 0.7934, 0.2321, 0.4444], ["In", 0.5158, 0.4926, 0.4257], ["In", 0.7144, 0.7233, 0.4286], ["P", 0.1196, 0.4049, 0.3887], ["As", 0.3764, 0.1317, 0.3836], ["P", 0.1213, 0.8862, 0.3964], ["As", 0.3798, 0.6223, 0.3863], ["P", 0.6463, 0.3581, 0.3925], ["As", 0.9025, 0.1222, 0.3921], ["P", 0.6275, 0.8928, 0.392], ["As", 0.8783, 0.6285, 0.3912], ["In", 0.0122, 0.2602, 0.3474], ["In", 0.2413, 0.9969, 0.3472], ["In", 0.0067, 0.7578, 0.3486], ["In", 0.2483, 0.5054, 0.3437], ["In", 0.5158, 0.2576, 0.3457], ["In", 0.7552, 0.0073, 0.3485], ["In", 0.5106, 0.7602, 0.3479], ["In", 0.7477, 0.4967, 0.3477], ["P", 0.125, 0.125, 0.3031], ["As", 0.375, 0.375, 0.3031], ["P", 0.125, 0.625, 0.3031], ["As", 0.375, 0.875, 0.3031], ["P", 0.625, 0.125, 0.3031], ["As", 0.875, 0.375, 0.3031], ["P", 0.625, 0.625, 0.3031], ["As", 0.875, 0.875, 0.3031], ["In", 0.004, 0.0, 0.2598], ["In", 0.246, 0.25, 0.2598], ["In", 0.004, 0.5, 0.2598], ["In", 0.246, 0.75, 0.2598], ["In", 0.504, 0.0, 0.2598], ["In", 0.746, 0.25, 0.2598], ["In", 0.504, 0.5, 0.2598], ["In", 0.746, 0.75, 0.2598], ["P", 0.125, 0.375, 0.2165], ["As", 0.375, 0.125, 0.2165], ["P", 0.125, 0.875, 0.2165], ["As", 0.375, 0.625, 0.2165], ["P", 0.625, 0.375, 0.2165], ["As", 0.875, 0.125, 0.2165], ["P", 0.625, 0.875, 0.2165], ["As", 0.875, 0.625, 0.2165], ["In", 0.004, 0.25, 0.1732], ["In", 0.246, 0.0, 0.1732], ["In", 0.004, 0.75, 0.1732], ["In", 0.246, 0.5, 0.1732], ["In", 0.504, 0.25, 0.1732], ["In", 0.746, 0.0, 0.1732], ["In", 0.504, 0.75, 0.1732], ["In", 0.746, 0.5, 0.1732], ["P", 0.125, 0.125, 0.1299], ["As", 0.375, 0.375, 0.1299], ["P", 0.125, 0.625, 0.1299], ["As", 0.375, 0.875, 0.1299], ["P", 0.625, 0.125, 0.1299], ["As", 0.875, 0.375, 0.1299], ["P", 0.625, 0.625, 0.1299], ["As", 0.875, 0.875, 0.1299], ["In", 0.0045, 0.9982, 0.0856], ["In", 0.2385, 0.2522, 0.0874], ["In", 0.0078, 0.4954, 0.088], ["In", 0.2472, 0.7512, 0.0865], ["In", 0.4984, 0.0015, 0.0848], ["In", 0.7461, 0.25, 0.0888], ["In", 0.5011, 0.5077, 0.0875], ["In", 0.7437, 0.7529, 0.0863], ["P", 0.1187, 0.3718, 0.0415], ["As", 0.3522, 0.1189, 0.0438], ["P", 0.1193, 0.8608, 0.0446], ["As", 0.3769, 0.6288, 0.0395], ["P", 0.628, 0.3826, 0.0473], ["As", 0.8858, 0.1427, 0.0475], ["P", 0.624, 0.8753, 0.0412], ["As", 0.8872, 0.628, 0.046], ["In", 0.0332, 0.2262, 0.993], ["In", 0.2172, 0.9947, 0.9989], ["In", 0.999, 0.7428, 0.9925], ["In", 0.2407, 0.4977, 0.001], ["In", 0.4753, 0.2759, 0.0141], ["In", 0.7554, 0.0147, 0.008], ["In", 0.5125, 0.7445, 0.9953], ["In", 0.7743, 0.4876, 0.006], ["Ta", 0.4011, 0.9703, 0.6181], ["O", 0.9278, 0.6305, 0.73], ["Si", 0.0627, 0.4502, 0.5578], ["O", 0.3042, 0.8887, 0.59], ["Ta", 0.2927, 0.388, 0.6541], ["O", 0.2912, 0.2698, 0.616], ["O", 0.0887, 0.4931, 0.6009], ["O", 0.7459, 0.9719, 0.5418], ["O", 0.7693, 0.4546, 0.9478], ["O", 0.3718, 0.3794, 0.9814], ["O", 0.4938, 0.5379, 0.5661], ["O", 0.2372, 0.4708, 0.9369], ["Si", 0.8759, 0.5194, 0.7486], ["Ta", 0.5903, 0.1656, 0.9413], ["O", 0.9301, 0.456, 0.5521], ["O", 0.2538, 0.1129, 0.555], ["O", 0.4494, 0.6403, 0.6293], ["Ta", 0.574, 0.4107, 0.5518], ["Si", 0.6573, 0.7086, 0.5215], ["Ta", 0.3596, 0.2161, 0.5716], ["Ta", 0.6924, 0.8958, 0.5881], ["O", 0.3958, 0.3154, 0.8331], ["O", 0.7213, 0.4072, 0.564], ["Ta", 0.0943, 0.8618, 0.8302], ["Ta", 0.7313, 0.5187, 0.8318], ["Si", 0.7996, 0.7429, 0.6689], ["O", 0.5277, 0.7438, 0.5232], ["O", 0.5062, 0.303, 0.5809], ["Si", 0.5623, 0.8895, 0.9199], ["O", 0.9541, 0.1708, 0.4823], ["O", 0.278, 0.035, 0.6452], ["Ta", 0.507, 0.5789, 0.7851], ["Ta", 0.9677, 0.1396, 0.8378], ["O", 0.3287, 0.2821, 0.6955], ["Si", 0.8553, 0.1621, 0.9269], ["O", 0.9107, 0.2548, 0.9548], ["O", 0.9246, 0.4357, 0.6454], ["O", 0.3544, 0.5663, 0.8013], ["Si", 0.4492, 0.8539, 0.7672], ["O", 0.4482, 0.0987, 0.5918], ["O", 0.7126, 0.7584, 0.5617], ["Si", 0.4416, 0.8415, 0.8528], ["O", 0.4874, 0.7274, 0.7704], ["O", 0.6821, 0.5752, 0.5213], ["O", 0.8688, 0.9316, 0.468], ["O", 0.2757, 0.2199, 0.7772], ["O", 0.5945, 0.2333, 0.8451], ["O", 0.5443, 0.9039, 0.5893], ["O", 0.5448, 0.9199, 0.7427], ["O", 0.845, 0.7422, 0.8873], ["Ta", 0.188, 0.9633, 0.5479], ["O", 0.5933, 0.3308, 0.9542], ["Ta", 0.2997, 0.3038, 0.9356], ["Ta", 0.1151, 0.047, 0.6477], ["O", 0.8034, 0.1486, 0.8303], ["O", 0.3068, 0.6491, 0.5633], ["Si", 0.3901, 0.5833, 0.5917], ["Ta", 0.7429, 0.6964, 0.9253], ["O", 0.2389, 0.5782, 0.8676], ["O", 0.2141, 0.7498, 0.8199], ["Ta", 0.2224, 0.2053, 0.7252], ["O", 0.7027, 0.0974, 0.4666], ["O", 0.8839, 0.9081, 0.9911], ["O", 0.2421, 0.3021, 0.8845], ["Ta", 0.7305, 0.9583, 0.4887], ["O", 0.8132, 0.4419, 0.7156], ["O", 0.0303, 0.6233, 0.8969], ["Si", 0.0106, 0.6911, 0.6988], ["O", 0.376, 0.4979, 0.6823], ["O", 0.89, 0.5792, 0.4859], ["O", 0.9311, 0.7726, 0.6732], ["Ta", 0.2393, 0.273, 0.8294], ["O", 0.1012, 0.0027, 0.5943], ["O", 0.5694, 0.4354, 0.8112], ["O", 0.3924, 0.8762, 0.4431], ["Si", 0.0455, 0.3457, 0.7785], ["O", 0.5601, 0.8451, 0.8753], ["O", 0.1284, 0.5378, 0.531], ["O", 0.5326, 0.5396, 0.7342], ["O", 0.7406, 0.7934, 0.7076], ["O", 0.9377, 0.0809, 0.6531], ["O", 0.9771, 0.4553, 0.7684], ["O", 0.3926, 0.3715, 0.4511], ["O", 0.9699, 0.2499, 0.7972], ["Ta", 0.1742, 0.6092, 0.9185], ["Si", 0.0488, 0.4872, 0.6447], ["O", 0.1237, 0.6202, 0.9724], ["O", 0.1394, 0.6582, 0.4665], ["O", 0.4272, 0.2124, 0.9299], ["O", 0.2625, 0.9623, 0.9447], ["O", 0.8421, 0.6713, 0.9624], ["Ta", 0.7887, 0.1145, 0.6545], ["O", 0.5615, 0.9392, 0.4854], ["Si", 0.9387, 0.6672, 0.866], ["O", 0.2329, 0.0483, 0.7296], ["O", 0.1075, 0.9327, 0.683], ["O", 0.6976, 0.5702, 0.8888], ["O", 0.5665, 0.0233, 0.9185], ["Si", 0.728, 0.2357, 0.8534], ["O", 0.1949, 0.2303, 0.9631], ["O", 0.7778, 0.5327, 0.7795], ["Ta", 0.1859, 0.8954, 0.7312], ["O", 0.1911, 0.2142, 0.468], ["O", 0.0415, 0.8514, 0.9479], ["O", 0.1442, 0.41, 0.6655], ["O", 0.6168, 0.478, 0.66], ["O", 0.4965, 0.9326, 0.6619], ["O", 0.1494, 0.8961, 0.8788], ["O", 0.9924, 0.7467, 0.8334], ["O", 0.0996, 0.3222, 0.5474], ["Si", 0.4417, 0.2912, 0.4855], ["O", 0.7194, 0.783, 0.4879], ["O", 0.1018, 0.2994, 0.7395], ["O", 0.134, 0.1588, 0.8377], ["O", 0.6808, 0.8364, 0.9367], ["O", 0.0588, 0.6009, 0.6685], ["Si", 0.2541, 0.8802, 0.9097], ["O", 0.5918, 0.6253, 0.4496], ["O", 0.9078, 0.0327, 0.9275], ["O", 0.8776, 0.566, 0.8451], ["O", 0.1109, 0.7532, 0.7211], ["O", 0.5526, 0.3632, 0.5002], ["O", 0.4404, 0.9015, 0.8106], ["Ta", 0.432, 0.844, 0.4947], ["Ta", 0.2054, 0.6724, 0.5203], ["O", 0.6239, 0.631, 0.8187], ["O", 0.7597, 0.3674, 0.8464], ["O", 0.1325, 0.1759, 0.6768], ["O", 0.1047, 0.0017, 0.5055], ["O", 0.3229, 0.4779, 0.6097], ["Ta", 0.5096, 0.5827, 0.6777], ["Si", 0.52, 0.3473, 0.8435], ["O", 0.5376, 0.414, 0.8848], ["O", 0.3328, 0.8518, 0.7428], ["O", 0.9409, 0.1925, 0.8863], ["O", 0.6033, 0.6083, 0.9555], ["Ta", 0.6255, 0.4668, 0.929], ["O", 0.4084, 0.7113, 0.8502], ["O", 0.1441, 0.8008, 0.539], ["O", 0.3569, 0.9071, 0.8804], ["O", 0.7441, 0.1206, 0.9589], ["O", 0.7619, 0.2763, 0.6581], ["O", 0.3332, 0.9322, 0.5203], ["Ta", 0.0717, 0.2654, 0.4953], ["O", 0.7083, 0.0225, 0.6887], ["O", 0.4666, 0.1665, 0.4742], ["O", 0.33, 0.7146, 0.4883], ["O", 0.7354, 0.8253, 0.6372], ["O", 0.0339, 0.3948, 0.473], ["O", 0.7347, 0.0481, 0.6112], ["O", 0.4713, 0.8364, 0.9486], ["O", 0.2505, 0.7456, 0.9206], ["O", 0.5439, 0.7321, 0.6903], ["O", 0.7916, 0.3601, 0.484], ["Ta", 0.7759, 0.4415, 0.6644], ["Si", 0.9727, 0.9616, 0.9601], ["Ta", 0.6112, 0.8827, 0.6956], ["O", 0.9869, 0.9833, 0.8339], ["O", 0.1421, 0.3815, 0.81], ["Ta", 0.8144, 0.4793, 0.5156], ["O", 0.7358, 0.2074, 0.9004], ["O", 0.0563, 0.0519, 0.9825], ["O", 0.1189, 0.9162, 0.7784], ["Si", 0.297, 0.6496, 0.8338], ["O", 0.785, 0.61, 0.6609], ["O", 0.3604, 0.2975, 0.5239], ["O", 0.5586, 0.1309, 0.991]]}, "structure_after_r2scan": {"lattice_angstrom": [[12.012, 0.0, 0.0], [0.0, 12.012, 0.0], [0.0, 0.0, 34.675]], "sites_fractional": [["In", 0.0069, 0.0032, 0.4476], ["In", 0.2739, 0.2816, 0.4224], ["In", 0.0207, 0.532, 0.4376], ["In", 0.2536, 0.738, 0.4271], ["In", 0.5198, 0.0458, 0.4393], ["In", 0.7878, 0.2199, 0.4419], ["In", 0.5205, 0.4835, 0.4266], ["In", 0.7229, 0.7125, 0.4265], ["P", 0.1287, 0.3966, 0.3885], ["As", 0.381, 0.1242, 0.3877], ["P", 0.1229, 0.8789, 0.3957], ["As", 0.3857, 0.6141, 0.3871], ["P", 0.6455, 0.3494, 0.3913], ["As", 0.9014, 0.1168, 0.3897], ["P", 0.6278, 0.885, 0.393], ["As", 0.8817, 0.6213, 0.387], ["In", 0.0119, 0.2582, 0.3471], ["In", 0.2424, 0.9963, 0.348], ["In", 0.0073, 0.7571, 0.3473], ["In", 0.2507, 0.5057, 0.3434], ["In", 0.5101, 0.2522, 0.3457], ["In", 0.7514, 0.0016, 0.3483], ["In", 0.5094, 0.758, 0.3483], ["In", 0.7439, 0.4928, 0.3469], ["P", 0.125, 0.125, 0.3031], ["As", 0.375, 0.375, 0.3031], ["P", 0.125, 0.625, 0.3031], ["As", 0.375, 0.875, 0.3031], ["P", 0.625, 0.125, 0.3031], ["As", 0.875, 0.375, 0.3031], ["P", 0.625, 0.625, 0.3031], ["As", 0.875, 0.875, 0.3031], ["In", 0.004, 0.0, 0.2598], ["In", 0.246, 0.25, 0.2598], ["In", 0.004, 0.5, 0.2598], ["In", 0.246, 0.75, 0.2598], ["In", 0.504, 0.0, 0.2598], ["In", 0.746, 0.25, 0.2598], ["In", 0.504, 0.5, 0.2598], ["In", 0.746, 0.75, 0.2598], ["P", 0.125, 0.375, 0.2165], ["As", 0.375, 0.125, 0.2165], ["P", 0.125, 0.875, 0.2165], ["As", 0.375, 0.625, 0.2165], ["P", 0.625, 0.375, 0.2165], ["As", 0.875, 0.125, 0.2165], ["P", 0.625, 0.875, 0.2165], ["As", 0.875, 0.625, 0.2165], ["In", 0.004, 0.25, 0.1732], ["In", 0.246, 0.0, 0.1732], ["In", 0.004, 0.75, 0.1732], ["In", 0.246, 0.5, 0.1732], ["In", 0.504, 0.25, 0.1732], ["In", 0.746, 0.0, 0.1732], ["In", 0.504, 0.75, 0.1732], ["In", 0.746, 0.5, 0.1732], ["P", 0.125, 0.125, 0.1299], ["As", 0.375, 0.375, 0.1299], ["P", 0.125, 0.625, 0.1299], ["As", 0.375, 0.875, 0.1299], ["P", 0.625, 0.125, 0.1299], ["As", 0.875, 0.375, 0.1299], ["P", 0.625, 0.625, 0.1299], ["As", 0.875, 0.875, 0.1299], ["In", 0.0021, 0.002, 0.0847], ["In", 0.2397, 0.2507, 0.0861], ["In", 0.0074, 0.4958, 0.0875], ["In", 0.2444, 0.7518, 0.086], ["In", 0.4974, 0.0028, 0.0834], ["In", 0.7466, 0.2484, 0.0884], ["In", 0.4982, 0.5085, 0.0868], ["In", 0.7407, 0.7545, 0.0855], ["P", 0.1193, 0.3727, 0.0392], ["As", 0.3504, 0.1195, 0.0394], ["P", 0.1164, 0.8622, 0.0431], ["As", 0.3714, 0.6295, 0.0379], ["P", 0.617, 0.374, 0.0466], ["As", 0.8871, 0.1484, 0.045], ["P", 0.6185, 0.8742, 0.0385], ["As", 0.8835, 0.626, 0.0456], ["In", 0.0374, 0.2337, 0.988], ["In", 0.2168, 0.9897, 0.9949], ["In", 0.9847, 0.7484, 0.9921], ["In", 0.2288, 0.5092, 0.9978], ["In", 0.4701, 0.2753, 0.006], ["In", 0.751, 0.0183, 0.0079], ["In", 0.495, 0.7498, 0.9908], ["In", 0.7574, 0.4873, 0.0099], ["Ta", 0.3836, 0.9537, 0.6138], ["O", 0.8898, 0.6097, 0.7249], ["Si", 0.0405, 0.4426, 0.5544], ["O", 0.2943, 0.8756, 0.5815], ["Ta", 0.2677, 0.3689, 0.6535], ["O", 0.267, 0.2508, 0.6149], ["O", 0.064, 0.4849, 0.5976], ["O", 0.745, 0.9566, 0.538], ["O", 0.7152, 0.5064, 0.9529], ["O", 0.4219, 0.4052, 0.9635], ["O", 0.4759, 0.5307, 0.5699], ["O", 0.2367, 0.4793, 0.9353], ["Si", 0.8392, 0.4904, 0.7391], ["Ta", 0.5937, 0.1574, 0.9373], ["O", 0.9068, 0.4504, 0.5464], ["O", 0.2421, 0.1033, 0.5518], ["O", 0.4117, 0.63, 0.6312], ["Ta", 0.5672, 0.4075, 0.5633], ["Si", 0.6465, 0.6928, 0.5189], ["Ta", 0.3446, 0.2051, 0.5717], ["Ta", 0.6753, 0.8862, 0.5837], ["O", 0.3744, 0.2909, 0.8247], ["O", 0.7033, 0.4105, 0.5894], ["Ta", 0.063, 0.8469, 0.8273], ["Ta", 0.7102, 0.4982, 0.8289], ["Si", 0.7753, 0.7223, 0.6616], ["O", 0.5169, 0.7215, 0.5164], ["O", 0.4871, 0.2987, 0.5865], ["Si", 0.5451, 0.8812, 0.9171], ["O", 0.9367, 0.159, 0.4803], ["O", 0.2598, 0.006, 0.6414], ["Ta", 0.4845, 0.5672, 0.7846], ["Ta", 0.9401, 0.127, 0.8331], ["O", 0.3072, 0.2605, 0.6933], ["Si", 0.8529, 0.159, 0.9241], ["O", 0.9116, 0.2566, 0.9496], ["O", 0.9008, 0.4152, 0.6397], ["O", 0.3299, 0.5565, 0.7998], ["Si", 0.4255, 0.839, 0.7628], ["O", 0.4337, 0.0885, 0.5918], ["O", 0.6962, 0.7468, 0.5589], ["Si", 0.416, 0.838, 0.8487], ["O", 0.467, 0.7139, 0.7683], ["O", 0.6791, 0.5592, 0.525], ["O", 0.8643, 0.9173, 0.4635], ["O", 0.251, 0.1983, 0.774], ["O", 0.5699, 0.2283, 0.8516], ["O", 0.528, 0.8961, 0.58], ["O", 0.5178, 0.9049, 0.737], ["O", 0.805, 0.7005, 0.8877], ["Ta", 0.177, 0.9537, 0.5427], ["O", 0.6136, 0.322, 0.9426], ["Ta", 0.3117, 0.3145, 0.9276], ["Ta", 0.0907, 0.0237, 0.6438], ["O", 0.7748, 0.1296, 0.8278], ["O", 0.2829, 0.6319, 0.5631], ["Si", 0.3633, 0.5686, 0.5931], ["Ta", 0.7168, 0.6654, 0.931], ["O", 0.2151, 0.5707, 0.8653], ["O", 0.1846, 0.7369, 0.8168], ["Ta", 0.2027, 0.1779, 0.7222], ["O", 0.6934, 0.0792, 0.4607], ["O", 0.885, 0.9181, 0.991], ["O", 0.2347, 0.2964, 0.8798], ["Ta", 0.7277, 0.939, 0.4856], ["O", 0.7738, 0.4317, 0.7033], ["O", 0.0074, 0.611, 0.8961], ["Si", 0.979, 0.6683, 0.6957], ["O", 0.3426, 0.4814, 0.6827], ["O", 0.8797, 0.5757, 0.4756], ["O", 0.9067, 0.7501, 0.6676], ["Ta", 0.2133, 0.2599, 0.8248], ["O", 0.0883, 0.9853, 0.5896], ["O", 0.542, 0.427, 0.8164], ["O", 0.3963, 0.8491, 0.44], ["Si", 0.0174, 0.3231, 0.7708], ["O", 0.532, 0.8444, 0.8719], ["O", 0.1053, 0.5283, 0.5267], ["O", 0.5044, 0.5205, 0.7344], ["O", 0.7167, 0.7676, 0.7013], ["O", 0.9202, 0.0607, 0.6486], ["O", 0.9494, 0.4244, 0.7529], ["O", 0.4016, 0.3701, 0.4554], ["O", 0.9387, 0.2335, 0.7919], ["Ta", 0.1551, 0.6085, 0.9163], ["Si", 0.0233, 0.4677, 0.6412], ["O", 0.1072, 0.6202, 0.9702], ["O", 0.1347, 0.6423, 0.4627], ["O", 0.4269, 0.2053, 0.9298], ["O", 0.2405, 0.9677, 0.938], ["O", 0.8227, 0.6924, 0.9656], ["Ta", 0.7693, 0.0971, 0.6513], ["O", 0.5558, 0.9283, 0.4856], ["Si", 0.9101, 0.6464, 0.8661], ["O", 0.2089, 0.0222, 0.727], ["O", 0.0868, 0.9081, 0.6789], ["O", 0.647, 0.5247, 0.8852], ["O", 0.5687, 0.0139, 0.916], ["Si", 0.7064, 0.2215, 0.8518], ["O", 0.211, 0.2598, 0.9618], ["O", 0.755, 0.4934, 0.7754], ["Ta", 0.1588, 0.8688, 0.7282], ["O", 0.1754, 0.2115, 0.4659], ["O", 0.0381, 0.8538, 0.9476], ["O", 0.1168, 0.3868, 0.6612], ["O", 0.5816, 0.4683, 0.657], ["O", 0.483, 0.9054, 0.6546], ["O", 0.1204, 0.8892, 0.8746], ["O", 0.958, 0.7359, 0.8351], ["O", 0.0769, 0.3141, 0.5452], ["Si", 0.4476, 0.2926, 0.4914], ["O", 0.7156, 0.7689, 0.4867], ["O", 0.0756, 0.2627, 0.7343], ["O", 0.1089, 0.1482, 0.8338], ["O", 0.6516, 0.8109, 0.934], ["O", 0.0332, 0.5777, 0.6668], ["Si", 0.2282, 0.8797, 0.9048], ["O", 0.618, 0.6004, 0.4512], ["O", 0.9123, 0.0335, 0.9248], ["O", 0.8566, 0.5435, 0.843], ["O", 0.0791, 0.7297, 0.7187], ["O", 0.5539, 0.3602, 0.511], ["O", 0.4171, 0.8926, 0.8055], ["Ta", 0.4234, 0.8348, 0.4917], ["Ta", 0.1907, 0.6612, 0.5182], ["O", 0.6133, 0.6173, 0.8126], ["O", 0.743, 0.3463, 0.8401], ["O", 0.118, 0.1507, 0.6718], ["O", 0.0911, 0.9974, 0.5015], ["O", 0.2999, 0.458, 0.6087], ["Ta", 0.4779, 0.5662, 0.6783], ["Si", 0.4845, 0.334, 0.845], ["O", 0.461, 0.3973, 0.8869], ["O", 0.3072, 0.8278, 0.7396], ["O", 0.9253, 0.1891, 0.8806], ["O", 0.5475, 0.616, 0.9498], ["Ta", 0.5611, 0.4627, 0.9287], ["O", 0.384, 0.7066, 0.8464], ["O", 0.1283, 0.7923, 0.5339], ["O", 0.3261, 0.9054, 0.8734], ["O", 0.7473, 0.1166, 0.9567], ["O", 0.7389, 0.2541, 0.652], ["O", 0.3156, 0.9288, 0.5116], ["Ta", 0.0529, 0.2543, 0.4933], ["O", 0.6873, 0.0026, 0.6848], ["O", 0.4757, 0.169, 0.4791], ["O", 0.3172, 0.7044, 0.4889], ["O", 0.7114, 0.8132, 0.6327], ["O", 0.0067, 0.3814, 0.4705], ["O", 0.7154, 0.0364, 0.6069], ["O", 0.4454, 0.8487, 0.9462], ["O", 0.23, 0.7454, 0.9162], ["O", 0.5172, 0.714, 0.69], ["O", 0.7717, 0.3501, 0.4806], ["Ta", 0.7438, 0.425, 0.6487], ["Si", 0.9734, 0.9668, 0.9592], ["Ta", 0.5918, 0.863, 0.6913], ["O", 0.9588, 0.9713, 0.8283], ["O", 0.1142, 0.3632, 0.802], ["Ta", 0.8071, 0.4788, 0.5057], ["O", 0.7303, 0.1925, 0.8976], ["O", 0.0593, 0.0594, 0.9798], ["O", 0.0865, 0.8943, 0.7741], ["Si", 0.2722, 0.6417, 0.8314], ["O", 0.759, 0.5941, 0.6482], ["O", 0.3523, 0.2927, 0.5255], ["O", 0.5662, 0.1338, 0.9886]]}, "definitions": "The barrier for holes is the channel's valence edge less the insulator's, and that for electrons is the insulator's conduction edge less the channel's. By our own rule, the glass's valence edge passes over one filled level for every 20 anions, which in oxides usually puts it 0.2 to 0.7 eV under the highest, and with nitrogen can put it further. Its conduction edge passes over up to as many empty levels that are spread over fewer than ten atoms.", "run_times": ["r²SCAN and HSE06 on the channel's crystal in our DFT code (8 atoms): 118 s on 16 vCPUs (AMD EPYC).", "melt, quench and vibrations of the glass with PET-MAD, 6 runs (99 atoms): 1,942 to 2,043 s each on 4 vCPUs (AMD EPYC).", "r²SCAN relaxation of the glass in our DFT code, 6 runs (99 atoms): 217 to 488 s each on 16 vCPUs (AMD EPYC, Intel Xeon).", "levels of the glass in our DFT code, once with HSE06 and twice with dielectric-dependent PBE0, 6 runs (99 atoms): 219 to 528 s each on 16 vCPUs (AMD EPYC, Intel Xeon).", "melt and quench of the insulator on the channel with PET-MAD, 10 runs (255 atoms): 766 to 1,363 s each on 16 vCPUs (AMD EPYC, Intel Xeon).", "r²SCAN relaxation of the stack in our DFT code, 10 runs (255 atoms): 308 to 618 s each on 16 vCPUs (AMD EPYC, Intel Xeon)."]}